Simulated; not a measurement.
{"formula": "Sc3OsO", "space_group": "Cmcm", "property": "plasma frequency and Fermi velocity", "method": {"name": "r²SCAN", "program": "The DFT code and BoltzTraP2 26.3.1", "known_error": "In our tests on 28 metals, its plasma frequencies missed the measured ones by 13% in the median and were mostly too high, most of all in the magnets Fe and FeSn, at 1.7 and 2.6 times the measured."}, "notes": ["BoltzTraP2 interpolated the bands from 599 irreducible k-points. The sums over the Fermi surface are at 300 K, without spin–orbit coupling. The plasma frequency is Drude's, unscreened. All electrons are taken to have one mean free path λ, which isn't calculated. Correlations that make electrons heavier are left out."], "values": {"plasma_frequency_eV": 2.5, "rms_fermi_velocity_1e5_m_per_s": 2.33, "resistivity_times_mean_free_path_1e-16_ohm_m2": 20.6, "lowest_plasma_frequency_eV": 1.66, "highest_plasma_frequency_eV": 3.5, "resistivity_times_mean_free_path_along_best_axis_1e-16_ohm_m2": 12.2, "resistivity_times_mean_free_path_along_worst_axis_1e-16_ohm_m2": 37.6}, "structure": {"cell": {"a": 3.301, "b": 11.632, "c": 8.346}, "sites": [["Sc", "4c", 0, 0.0517, 0.25], ["Sc", "8f", 0, 0.3644, 0.0552], ["Os", "4c", 0, 0.7352, 0.25], ["O", "4a", 0, 0, 0]], "relaxed_in": "r²SCAN", "starting_structure": "a calculated one from the Alexandria database"}, "ground_state": {"method": "r²SCAN", "program": "dft", "energy_above_hull_meV_per_atom": 35, "magnetic_order": "none"}, "notes_on_the_results": {"notes": ["The plasma frequency is 3.50 eV along c, 1.96 along a and 1.66 along b, with a root mean square of 2.50. On their own k-mesh, these sums have 0.71 states per eV and atom at the Fermi level.", "The resistivity times λ is 12.2 × 10⁻¹⁶ Ω m² along c, 27.4 along a and 37.6 along b, with a harmonic mean of 20.6."]}, "run_times": {"this_property": ["r²SCAN single point with band energies, 5 runs (10 atoms, 288 k-points): from 6 s (bands at 96 k-points) to 27 s (bands at 599 k-points) on 16 vCPUs, summing to 53 s.", "BoltzTraP2, band interpolation and Boltzmann transport, 3 runs (10 atoms, 6 bands): from 3 s (96 irreducible k-points) to 5 s (599 irreducible k-points) on 4 vCPUs (AMD EPYC), summing to 12 s.", "Together these used 15 vCPU-minutes."]}}